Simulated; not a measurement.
{"formula": "Zn2SeS", "space_group": "P3m1", "property": "point defect", "of": {"defect": "Li on Zn's site", "site": ["Zn", "1a", 0, 0, 0]}, "method": {"name": "DD-RSH-CAM supercell at one k-point, with the atoms held where r²SCAN left them after a search in PBEsol, and corrected for its size", "program": "VASP 6.6.1, with our DFT code for the band gap and the permittivities, and pydefect 0.10.1 for the correction", "known_error": "Four deep acceptors' levels were 0.4 to 1.2 eV deeper than measured."}, "notes": ["Charges from +1 to −1 were calculated, in a supercell of 48 atoms whose images lie 10.1 Å apart. There, at one mean-value k-point, away from Γ, VASP relaxed nine defect structures with PBEsol, and then, with r²SCAN, the best at each charge that the defect held. A relaxation stops, often at its first step in the second functional, once it is predicted to gain under 4 meV more in the first or 8 meV in the second, and that gain is counted. One that runs out of steps may have up to 50 meV left. The size correction (after Kumagai and Oba) uses a static permittivity of 8.7 to 9.2 by axis. Of two sites it is on the one that is lowest at a charge of −1, by 0.28 eV in PBEsol. Its other charges were started only there, and on another site its levels may differ.", "This Li has no valence electron left to give once the defect's charge is −1, so at +1 the further holes are on the host's atoms, some of which may have formed a new bond. Only the nearest neighbours are listed, so longer bonds may be left out.", "The remaining notes are on the crystal's structure and ground state.", "The gap in r²SCAN is typically 20 to 30% too narrow, by our tests."], "caution": "Some of these results are doubtful; see the notes after them.", "values": {"host_band_gap_eV": 3.28, "stable_charges": [1, -1], "further_charges_may_be_stable": true, "transition_levels": [{"charges": "+1/-1", "above_valence_band_eV": 0.2, "below_conduction_band_eV": 3.09}]}, "structure": {"cell": {"a": 3.903, "c": 6.411}, "sites": [["Zn", "1a", 0, 0, 0], ["Zn", "1b", "1/3", "2/3", 0.4775], ["Se", "1a", 0, 0, 0.6166], ["S", "1b", "1/3", "2/3", 0.1136]], "relaxed_in": "r²SCAN", "starting_structure": "a calculated one from the Open Quantum Materials Database"}, "ground_state": {"method": "r²SCAN", "program": "our DFT code", "energy_above_hull_meV_per_atom": 16, "magnetic_order": "none"}, "notes_on_the_results": {"notes": ["VASP then ran DD-RSH-CAM on three of the defect's structures and on the perfect cell, with the atoms held. Those are the states that were stable in r²SCAN or might become so, and the hybrid hasn't tested any other charge. The valence-band top is the perfect cell's highest level, moved by r²SCAN's step from its k-point to the true top, and the gap of 3.3 eV is DD-RSH-CAM's by our DFT code. DD-RSH-CAM's share of exact exchange falls from 100% at short range to 17% at long range, which is the inverse of the crystal's electronic permittivity, and is half way between at 0.4 Å.", "As the Fermi level rises through the gap, the defect's charge goes from +1 to −1. (+1/−1) lies 0.20 eV above the valence-band top and 3.09 eV below the conduction-band bottom. It takes more than one electron at once, but there the charge 0 lies 0.07 eV higher by a hydrogen-like estimate, so near that a negative U isn't shown.", "Counting from the valence-band top, the study from r²SCAN's energies, in HSE06's gap of 2.7 eV, has (0/−1) shallow, about 0.13 eV from the valence-band top by a hydrogen-like model.", "At a charge of −1, it has 3 S at 2.41 to 2.44 Å and 1 Se at 2.51 Å, where Zn had 3 S at 2.37 Å and 1 Se at 2.46 Å. At a charge of +1, it has 3 S at 2.28 to 2.40 Å and 1 Se at 2.39 Å, where Zn had 3 S at 2.37 Å and 1 Se at 2.46 Å, and lies 0.4 Å off the site, and 2 S atoms have moved 1.0 Å off their sites.", "In DD-RSH-CAM some of the charge is in a band at a charge of 0, so that state is left out.", "These further numbers aren't settled. A state at a charge of 0 isn't counted, since some of the charge is in a band. If it is counted, then by DD-RSH-CAM's own states, at +1, 0 and −1, (+1/0) lies 0.07 eV above the valence-band top, and (0/−1) lies 0.32 eV above the valence-band top. The energy of so spread a hole depends on the cell. At its one k-point, the perfect crystal's highest filled level lies 0.23 eV below the valence-band top, and the hole gains up to 0.31 eV by exchange with itself.", "A charge of 0 came out stable in r²SCAN, and here its energy is only an estimate, so the level that skips it may be false.", "The remaining notes are on the crystal's structure and ground state.", "Another structure of this formula, one from the Materials Project in space group P-4m2, lies 6 meV per atom below the crystal."]}, "run_times": {"this_property": ["Our DFT code, r²SCAN DFPT permittivity and Born charges with their ground state (4 atoms, 240 k-points, further k-points of its own for the field's response): 21 s on 4 vCPUs (AMD EPYC).", "Our DFT code, RPA@r²SCAN dielectric matrix at one q-point with its ground state (4 atoms, 9 k-points, 759 empty bands, 150 eV screening cutoff): 16 s on 4 vCPUs (AMD EPYC).", "Our DFT code, DD-RSH-CAM single point (4 atoms, 144 k-points): 18 s on 16 vCPUs (AMD EPYC).", "Our DFT code, r²SCAN single point (4 atoms, 144 k-points): 4 s on 4 vCPUs (AMD EPYC).", "Our DFT code, HSE06 single point (4 atoms, 144 k-points): 11 s on 16 vCPUs (AMD EPYC).", "Our DFT code, r²SCAN single point with band energies (4 atoms, 288 k-points, bands at 4 k-points): 7 s on 4 vCPUs (AMD EPYC).", "Our DFT code, r²SCAN DFPT Γ-point phonons, permittivity and Born charges with their ground state (4 atoms, 240 k-points, further k-points of its own for the field's response): 36 s on 4 vCPUs (AMD EPYC).", "pydefect, finite-size charge corrections, 10 runs: 2 to 3 s each on 4 vCPUs (AMD EPYC), summing to 28 s.", "Its runs, timed or not, include those on the perfect crystal, and the semilocal search for the defect's structures."]}}